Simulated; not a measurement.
{"formula": "LiAgBi2S4", "space_group": "P2/m", "property": "point defect", "of": {"defect": "S vacancy", "site": ["S", "2m", 0.2418, 0, 0.7474]}, "method": {"name": "HSE06 supercell at one k-point, with the atoms held where r²SCAN left them after a search in PBEsol, and corrected for its size", "program": "VASP 6.6.1, with our DFT code for the band gap and the permittivities, and pydefect 0.10.1 for the correction", "known_error": "Seven anion vacancies' levels were 0.5 eV from measured ones on average."}, "notes": ["Only the nearest neighbours are listed, so longer bonds may be left out.", "The remaining notes are on the crystal's structure and ground state.", "r²SCAN puts Cu's and Ag's filled d levels too high, so such a compound's gap is typically 0.6 to 1.1 eV too narrow, and can close.", "With spin–orbit coupling a gap in r²SCAN is usually too narrow, so it needn't be nearer the real one than the gap without."], "caution": "Some of these results are doubtful; see the notes after them.", "values": {"host_band_gap_eV": 1.19, "stable_charges": [2, 0], "further_charges_may_be_stable": true, "transition_levels": [{"charges": "+2/0", "above_valence_band_eV": 0.45, "below_conduction_band_eV": 0.73}]}, "structure": {"cell": {"a": 6.781, "b": 3.995, "c": 6.927, "beta": 110.18}, "sites": [["Li", "1a", 0, 0, 0], ["Ag", "1f", 0, 0.5, 0.5], ["Bi", "1e", 0.5, 0.5, 0], ["Bi", "1g", 0.5, 0, 0.5], ["S", "2m", 0.2418, 0, 0.7474], ["S", "2n", 0.2421, 0.5, 0.2447]], "relaxed_in": "r²SCAN", "starting_structure": "a calculated one from the Alexandria database"}, "ground_state": {"method": "r²SCAN", "program": "our DFT code", "energy_above_hull_meV_per_atom": 8, "magnetic_order": "none"}, "notes_on_the_results": {"notes": ["Charges from +2 to 0 were calculated, in a supercell of 48 atoms whose images lie 10.5 Å apart. There, at one mean-value k-point, away from Γ, VASP relaxed nine defect structures with PBEsol, and then, with r²SCAN, the best at each charge that the defect held. A relaxation stops, often at its first step in the second functional, once it is predicted to gain under 4 meV more in the first or 8 meV in the second, and that gain is counted. One that runs out of steps may have up to 50 meV left. The size correction (after Kumagai and Oba) uses a static permittivity of 44 to over 200 by axis. Of two sites it is on the one that is lowest at a charge of +2, by 0.08 eV in PBEsol. Its other charges were started only there, and on another site its levels may differ.", "VASP then ran HSE06 on three of the defect's structures and on the perfect cell, with the atoms held. Those are the states that were stable in r²SCAN or might become so, and the hybrid hasn't tested any other charge. The valence-band top is the perfect cell's highest level, moved by r²SCAN's step from its k-point to the true top, and the gap of 1.2 eV is HSE06's by our DFT code. These values leave out spin–orbit coupling, which narrows the ground state's gap by 0.45 eV.", "As the Fermi level rises through the gap, the defect's charge goes from +2 to 0. (+2/0) lies 0.45 eV above the valence-band top and 0.73 eV below the conduction-band bottom. It takes more than one electron at once (negative U), and there the charge +1 lies 0.23 eV higher. No negative state was found to be stable in the gap.", "Counting from the valence-band top, the study from r²SCAN's energies, in the same gap, has (+2/0) at 0.42 eV.", "At a charge of +2, its 2 nearest Ag (at first 2.77 Å away) move about 0.15 Å outwards, its nearest Li (at first 2.78 Å away) moves about 0.3 Å outwards, and its 3 nearest Bi (at first 2.83 Å away) move about 0.05 Å inwards. At a charge of 0, one Ag atom nearby moves 1.5 Å towards the site, and then has 2 S at 2.65 to 2.85 Å, 1 Ag at 2.94 Å and 2 Bi at 2.98 to 3.09 Å.", "No run was made at a negative charge, since the search stops where PBEsol shows no level of the defect's own for more electrons, so such a state isn't ruled out."]}, "run_times": {"this_property": ["Our DFT code, r²SCAN single point (8 atoms, 54 k-points): 11 s on 4 vCPUs (Intel Xeon).", "Our DFT code, HSE06 single point with band energies (8 atoms, 96 k-points, bands at 6 k-points): 1.7 min on 16 vCPUs (Intel Xeon).", "Our DFT code, HSE06 single point (8 atoms, 96 k-points): 89 s on 16 vCPUs (Intel Xeon).", "Our DFT code, r²SCAN single point with band energies (8 atoms, 120 k-points, bands at 4 k-points): 15 s on 4 vCPUs (Intel Xeon).", "Our DFT code, r²SCAN DFPT Γ-point phonons, permittivity and Born charges with their ground state (8 atoms, 96 k-points, 225-point k-mesh for the density and further k-points of its own for the field's response): 1.7 min on 16 vCPUs (Intel Xeon).", "Our DFT code, r²SCAN DFPT Γ-point phonons with their ground state (8 atoms, 336 k-points): 94 s on 16 vCPUs (Intel Xeon).", "pydefect, finite-size charge corrections, 10 runs: 2 to 4 s each on 4 vCPUs (AMD EPYC), summing to 25 s.", "Its runs, timed or not, include those on the perfect crystal, and the semilocal search for the defect's structures."]}}